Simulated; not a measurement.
{"formula": "BaLaAl2Ge2", "space_group": "P-3m1", "property": "plasma frequency and Fermi velocity", "method": {"name": "r²SCAN", "program": "The DFT code and BoltzTraP2 26.3.1", "known_error": "In our tests on 28 metals, its plasma frequencies missed the measured ones by 13% in the median and were mostly too high, most of all in the magnets Fe and FeSn, at 1.7 and 2.6 times the measured."}, "notes": ["BoltzTraP2 interpolated the bands from 436 irreducible k-points. The sums over the Fermi surface are at 300 K, without spin–orbit coupling. The plasma frequency is Drude's, unscreened. All electrons are taken to have one mean free path λ, which isn't calculated. Correlations that make electrons heavier are left out."], "structure": {"cell": {"a": 4.291, "c": 9.756}, "sites": [["Ba", "1a", 0, 0, 0], ["La", "1b", 0, 0, 0.5], ["Al", "2d", "1/3", "2/3", 0.2708], ["Ge", "2d", "1/3", "2/3", 0.7378]], "relaxed_in": "r²SCAN", "starting_structure": "a calculated one from the Alexandria database"}, "values": {"plasma_frequency_eV": 3.09, "rms_fermi_velocity_1e5_m_per_s": 4.99, "resistivity_times_mean_free_path_1e-16_ohm_m2": 26.7, "lowest_plasma_frequency_eV": 2.43, "highest_plasma_frequency_eV": 3.38, "resistivity_times_mean_free_path_along_best_axis_1e-16_ohm_m2": 22.5, "resistivity_times_mean_free_path_along_worst_axis_1e-16_ohm_m2": 42.7}, "ground_state": {"method": "r²SCAN", "program": "dft", "energy_above_hull_meV_per_atom": 24, "magnetic_order": "none"}, "notes_on_the_results": {"notes": ["The plasma frequency is 3.38 eV in the ab plane and 2.43 along c, with a root mean square of 3.09. On their own k-mesh, these sums have 0.38 states per eV and atom at the Fermi level.", "The resistivity times λ is 22.5 × 10⁻¹⁶ Ω m² in the ab plane and 42.7 along c, with a harmonic mean of 26.7."]}, "run_times": {"this_property": ["r²SCAN single point with band energies, 2 runs (6 atoms, 324 k-points): 8 s (bands at 68 k-points) and 16 s (bands at 165 k-points) on 4 vCPUs (AMD EPYC).", "r²SCAN single point with band energies, 3 runs (6 atoms, 324 k-points): from 7 s to 10 s (both of those: bands at 320 k-points) on 16 vCPUs (AMD EPYC), summing to 27 s.", "BoltzTraP2, band interpolation and Boltzmann transport, 3 runs (6 atoms, 4 bands): from 3 s (68 irreducible k-points) to 4 s (436 irreducible k-points) on 4 vCPUs (AMD EPYC), summing to 11 s.", "Together these used 9.5 vCPU-minutes."]}}